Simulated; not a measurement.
{"formula": "Cd2B2O5", "space_group": "P-1", "property": "orbital make-up of the electronic states", "method": {"name": "r²SCAN, with Löwdin's projections of the states", "program": "our DFT code", "known_error": "In our tests on 61 crystals, our DFT code and VASP agreed within 0.05 eV on a centre and 1 point on a share nine times in ten, but another choice of orbitals often changes a share by 10 to 60% of itself, and typically moves a centre by 0.1 eV, or by 0.3 for an early metal's d and 0.7 for a metal's p."}, "notes": ["Our DFT code projects the states on free atoms' orbitals, made orthogonal by Löwdin's method, and our own script averages over energy, so counts and shares are approximate.", "A shell's centre is the mean energy of the middle 80% of its filled states, over all its element's atoms, and its marks are the means around their 10% and 90% points. Its count includes its share of the bonds, so a formally empty shell has one too.", "What a shell has below the lowest energy that is counted, as in the 2s bands of N, O and F, is left out, so its count can be short.", "In our tests against measurement (in arXiv:1505.05245 and arXiv:2007.11150), r²SCAN put the d states of Zn and Cd 1.6 to 3.2 eV too high.", "Energies are from the valence-band top, and states are counted down to −12 eV, or −17 for Cd 4d. A shell may have gaps between its marks, so its centre is a mean and needn't be a level. Weight in a distant band can pull a mark far out, and the centre too.", "The shares of the highest filled and the lowest empty state are means over any states that are degenerate with them. Those within 0.3 eV can differ, since a flatter band nearby can outweigh that state.", "The remaining notes are on the crystal's structure and ground state.", "The gap in r²SCAN is typically 20 to 30% too narrow, by our tests."], "caution": "Some of these results are doubtful; see the notes after them.", "values": {"filled_shells": {"Cd 4d": {"electrons_per_atom": 9.9, "centre_eV": -6.06, "lower_mark_eV": -6.8, "upper_mark_eV": -4.0}, "B 2p": {"electrons_per_atom": 1.1, "centre_eV": -4.64, "lower_mark_eV": -7.6, "upper_mark_eV": -2.1}, "O 2p": {"electrons_per_atom": 5.1, "centre_eV": -2.88, "lower_mark_eV": -6.9, "upper_mark_eV": -0.4}}, "shares_within_0.3_eV_of_the_valence_band_top_percent": {"O 2p": 91, "Cd 4d": 7, "B 2p": 1, "the rest": 2}, "shares_within_0.3_eV_of_the_conduction_band_bottom_percent": {"O 2p": 6, "B 2p": 1, "the rest": 94}, "shares_of_the_highest_filled_state_percent": {"O 2p": 91, "Cd 4d": 8, "the rest": 1}, "shares_of_the_lowest_empty_state_percent": {"O 2p": 3, "the rest": 96}}, "structure": {"cell": {"a": 3.45, "b": 6.372, "c": 9.965, "alpha": 105.72, "beta": 90.78, "gamma": 91.82}, "sites": [["Cd", "2i", 0.2257, 0.3473, 0.0924], ["Cd", "2i", 0.2495, 0.7764, 0.6255], ["B", "2i", 0.3227, 0.8745, 0.1813], ["B", "2i", 0.3284, 0.3274, 0.656], ["O", "2i", 0.2007, 0.0802, 0.1981], ["O", "2i", 0.2569, 0.2922, 0.5177], ["O", "2i", 0.2713, 0.705, 0.0645], ["O", "2i", 0.2737, 0.524, 0.7495], ["O", "2i", 0.4767, 0.1527, 0.6999]], "relaxed_in": "r²SCAN", "starting_structure": "a measured one from the Crystallography Open Database"}, "ground_state": {"method": "r²SCAN", "program": "our DFT code", "energy_above_hull_meV_per_atom": 0, "magnetic_order": "none"}, "notes_on_the_results": {"notes": ["The rest of the states lies in shells that aren't named, such as most elements' outer s, or in no orbital, as between the atoms. At the conduction-band bottom it is so large that the named shells are a poor description. Most metals' empty p shells aren't projected on, so their neighbours' counts and shares take in part of that weight."]}, "run_times": {"this_property": ["Our DFT code, r²SCAN single point with density of states (18 atoms, 84 k-points, 864-point k-mesh for the density of states): 45 s on 16 vCPUs (AMD EPYC)."]}}